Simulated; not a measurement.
{"formula": "YTiO3", "space_group": "Cc", "property": "electronic permittivity and Born charges", "method": {"name": "HSE06 perturbation theory, with the ions held, on the structure from r²SCAN+U (U = 1.4 eV on Ti), in its magnetic order", "program": "dft", "known_error": "In our tests of HSE06 on 15 magnetic insulators, beside four in which it gave no value or didn't finish, the electronic permittivity was typically 6% from the measured one, and no crystal's mean error was much over 10%, except in two compounds of Eu, whose values were 20 and 51% too high."}, "notes": ["The indices and the reflectance, at normal incidence, hold well below the gap and above the vibrations, and the polarisability is by Clausius and Mossotti's relation. A single permittivity is a mean over directions, and the single index and the reflectance follow from the mean electronic permittivity. The principal indices are listed lowest first, and the birefringence is their spread.", "Tensors have x along a and y in the plane of a and b, and a Born tensor is that of the atom at its site's listed position, with a row for each direction of the field. An element's sites are numbered in the structure's order.", "The structure's stability wasn't tested in HSE06.", "The remaining notes are on the crystal's structure and ground state.", "r²SCAN+U can choose the wrong magnetic order, or give one to a crystal that really has none.", "A U can give moments to a compound with one d electron that really has none, as it does the metal SrVO₃, and VO₂, whose ions really pair.", "With a U, an order of the d orbitals can distort a crystal far more than it really does."], "caution": "Some of these results are doubtful; see the notes after them.", "structure": {"cell": {"a": 10.591, "b": 6.117, "c": 11.811, "beta": 90.35}, "sites": [["Y", "4a", 0, 0.0021, 0], ["Y", "4a", 0.1618, 0.4982, 0.4586], ["Y", "4a", 0.3275, 0.0033, 0.0019], ["Ti", "4a", 0.1846, 0.1871, 0.7336], ["Ti", "4a", 0.3304, 0.3902, 0.2338], ["Ti", "4a", 0.4692, 0.1922, 0.734], ["O", "4a", 0.0047, 0.0045, 0.7166], ["O", "4a", 0.0064, 0.345, 0.0734], ["O", "4a", 0.158, 0.492, 0.2585], ["O", "4a", 0.1631, 0.1481, 0.9036], ["O", "4a", 0.1641, 0.193, 0.5625], ["O", "4a", 0.3184, 0.3535, 0.0717], ["O", "4a", 0.3299, 0.0105, 0.2122], ["O", "4a", 0.3444, 0.3228, 0.3923], ["O", "4a", 0.4808, 0.1782, 0.8961]], "relaxed_in": "r²SCAN+U (U = 1.4 eV on Ti)", "starting_structure": "a calculated one from the Alexandria database"}, "values": {"electronic_permittivity": 5.1, "refractive_index": 2.26, "principal_refractive_indices": [2.116, 2.301, 2.353], "birefringence": 0.237, "reflectance_below_the_gap": 0.149, "electronic_polarisability_Å3_per_formula_unit": 8.79, "electronic_permittivity_tensor": [[5.28, 0, -0.1], [0, 5.54, 0], [-0.1, 0, 4.49]], "born_charges_e": [{"site": "Y1", "mean": 3.8, "tensor": [[4.1, -0.14, -0.18], [0.08, 3.39, 0.12], [-0.09, 0.15, 3.92]]}, {"site": "Y2", "mean": 3.91, "tensor": [[3.94, 0.05, -0.25], [0.08, 3.75, -0.31], [-0.03, 0.06, 4.04]]}, {"site": "Y3", "mean": 3.94, "tensor": [[3.43, 0.1, 0.01], [-0.12, 4.42, -0.53], [0.01, -0.11, 3.97]]}, {"site": "Ti1", "mean": 3.18, "tensor": [[3.07, 0.01, -0.04], [0.01, 2.97, 0.23], [-0.31, 0.33, 3.5]]}, {"site": "Ti2", "mean": 3.95, "tensor": [[3.23, -0.04, -0.21], [-0.13, 3.77, 0.2], [-0.11, -0.19, 4.84]]}, {"site": "Ti3", "mean": 3.97, "tensor": [[3.86, -0.13, 0.02], [-0.3, 3.31, -0.17], [-0.18, 0.06, 4.72]]}, {"site": "O1", "mean": -2.23, "tensor": [[-3.34, -1.22, 0.24], [-1.21, -1.9, 0.17], [0.24, 0.02, -1.45]]}, {"site": "O2", "mean": -2.56, "tensor": [[-2.21, -0.03, 0.84], [-0.1, -2.07, 0.49], [0.5, 0.26, -3.4]]}, {"site": "O3", "mean": -2.59, "tensor": [[-3.79, -0.87, 0.28], [-1.53, -2.31, 0.06], [0.33, 0.23, -1.68]]}, {"site": "O4", "mean": -2.51, "tensor": [[-2.32, -0.04, 0.5], [-0.07, -2.23, 0.47], [0.32, 0.32, -3.0]]}, {"site": "O5", "mean": -2.54, "tensor": [[-2.31, -0.06, -0.42], [-0.03, -2.36, -0.05], [-0.24, 0.01, -2.94]]}, {"site": "O6", "mean": -2.59, "tensor": [[-1.91, -0.11, -0.24], [-0.03, -2.25, -0.77], [-0.13, -0.35, -3.61]]}, {"site": "O7", "mean": -2.57, "tensor": [[-1.7, -0.28, -0.04], [0.33, -4.4, 0.31], [0.07, 0.37, -1.61]]}, {"site": "O8", "mean": -2.52, "tensor": [[-1.86, -0.01, -0.04], [0.03, -2.09, 0.96], [-0.14, 0.57, -3.59]]}, {"site": "O9", "mean": -2.63, "tensor": [[-2.19, 0.09, -0.48], [0.16, -1.99, 0.54], [-0.25, 0.19, -3.7]]}]}, "measured": ["Measured on YTiO3 (Pnma): electronic permittivity 4.1 (along a, 25 K, far-infrared ellipsometry).", "Measured on YTiO3 (Pnma): electronic permittivity 4 (along a, 25 K, far-infrared ellipsometry).", "Measured on YTiO3 (Pnma): electronic permittivity 3.5 (along c, 25 K, far-infrared ellipsometry)."], "ground_state": {"method": "r²SCAN+U", "program": "dft", "energy_above_hull_meV_per_atom": 43, "magnetic_order": "antiferromagnetic", "kind_of_order_is_decided_in_this_method": false}, "notes_on_the_results": {"notes": ["Where the gap without exact exchange is narrow or closed, as it is here, HSE06's electronic permittivity can be far off.", "The remaining notes are on the crystal's structure and ground state.", "The crystal's relaxation began in space group P6_3cm with 30 atoms in the primitive cell, and didn't keep that symmetry.", "The crystal lies 43 meV per atom above another structure of this formula, a measured one (COD 2101923) in space group Pnma.", "The magnetic order is undecided, since the lowest states are too close to rank with confidence."]}, "run_times": {"this_property": ["HSE06 single point (30 atoms, 24 k-points, spin-polarised): 17 min on 16 vCPUs (AMD EPYC).", "HSE06 DFPT permittivity and Born charges with their ground state (30 atoms, 24 k-points, further k-points of its own for the field's response, spin-polarised): 40 min on 32 vCPUs (Intel Xeon).", "Together these used 26 vCPU-hours."]}}